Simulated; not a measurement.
{"formula": "Gd3Mg3Hg2Zn", "space_group": "P-62m", "property": "orbital make-up of the electronic states", "method": {"name": "r²SCAN, with Löwdin's projections of the states", "program": "our DFT code", "known_error": "In our tests on 61 crystals, our DFT code and VASP agreed within 0.05 eV on a centre and 1 point on a share nine times in ten, but another choice of orbitals often changes a share by 10 to 60% of itself, and typically moves a centre by 0.1 eV, or by 0.3 for an early metal's d and 0.7 for a metal's p."}, "notes": ["Our DFT code projects the states on free atoms' orbitals, made orthogonal by Löwdin's method, and our own script averages over energy, so counts and shares are approximate.", "A shell's centre is the mean energy of the middle 80% of its filled states, over all its element's atoms, and its marks are the means around their 10% and 90% points. Its count includes its share of the bonds, so a formally empty shell has one too.", "In our tests against measurement (in arXiv:1505.05245 and arXiv:2007.11150), r²SCAN put the d states of Zn and Cd 1.6 to 3.2 eV too high.", "r²SCAN puts Gd's filled 4f states about 3 eV too high, and its empty ones too low.", "Energies are from the Fermi level, and states are counted down to −12 eV, or −17 for Gd 5d, Hg 5d and Zn 3d. A shell may have gaps between its marks, so its centre is a mean and needn't be a level. Weight in a distant band can pull a mark far out, and the centre too.", "Densities of states are of both spins, and are converged to about 5%, except beside narrow peaks and in dips. Those at the Fermi level are averaged over about 0.1 eV, so beside a steep edge they take in its tail.", "The rest of the states lies in shells that aren't named, such as most elements' outer s, or in no orbital, as between the atoms. Most metals' empty p shells aren't projected on, so their neighbours' counts and shares take in part of that weight.", "The d shell of Gd is wide enough to take in part of the neighbours' states, so its weight in the filled states and at the Fermi level can be too high.", "These states are calculated without spin–orbit coupling, which would split Gd 4f and Hg 5d.", "The remaining notes are on the crystal's structure and ground state.", "r²SCAN can choose the wrong magnetic order in a metal."], "caution": "The crystal's structure or ground state is in some doubt; see the notes after the results.", "values": {"filled_shells": {"Gd 5d": {"electrons_per_atom": 2.6, "centre_eV": -1.66, "lower_mark_eV": -5.6, "upper_mark_eV": -0.3}, "Gd 4f": {"electrons_per_atom": 7.0, "centre_eV": -5.81, "lower_mark_eV": -5.9, "upper_mark_eV": -5.8}, "Hg 5d": {"electrons_per_atom": 9.8, "centre_eV": -7.81, "lower_mark_eV": -7.9, "upper_mark_eV": -7.7}, "Zn 3d": {"electrons_per_atom": 10.0, "centre_eV": -7.34, "lower_mark_eV": -7.4, "upper_mark_eV": -7.3}}, "states_at_the_fermi_level_per_eV_per_atom": 0.53, "mean_states_per_eV_per_atom_in_ranges_from_the_fermi_level": {"−1.5 to 0 eV": 0.63, "−0.3 to 0 eV": 0.52, "0 to 0.3 eV": 0.53, "0 to 1.5 eV": 2.03}, "shares_at_the_fermi_level_percent": {"Gd 5d": 60, "Gd 4f": 2, "Hg 5d": 1, "the rest": 37}, "states_at_the_fermi_level_per_eV_per_atom_of_its_element": {"Gd 5d": 0.95, "Gd 4f": 0.037, "Hg 5d": 0.022, "Zn 3d": 0.005}}, "structure": {"cell": {"a": 7.812, "c": 4.145}, "sites": [["Gd", "3f", 0.4099, 0, 0], ["Mg", "3g", 0.7588, 0, 0.5], ["Hg", "2d", "1/3", "2/3", 0.5], ["Zn", "1a", 0, 0, 0]], "relaxed_in": "r²SCAN", "starting_structure": "a calculated one from the Open Quantum Materials Database"}, "ground_state": {"method": "r²SCAN", "program": "our DFT code", "energy_above_hull_meV_per_atom": 0, "magnetic_order": "antiferromagnetic"}, "notes_on_the_results": {"notes": ["Within 1.5 eV of the Fermi level the density of states, per eV and atom and averaged over about 0.1 eV, is highest (9.25) at +1.35 eV. It stays above half of that from +1.23 to +1.48 eV. Within 1.5 eV of the Fermi level it is lowest (0.36) at −1.30 eV.", "The remaining notes are on the crystal's structure and ground state.", "In its magnetic order, a distortion strains the crystal by up to 0.4% and shifts atoms by up to 0.02 Å, which is averaged out in the structure that is given."]}, "run_times": {"this_property": ["Our DFT code, r²SCAN single point with density of states (18 atoms, 6×6×6 k-mesh, 10×10×10 k-mesh for the density of states, spin-polarised): 5.8 min on 16 vCPUs (Intel Xeon)."]}}